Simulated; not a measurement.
{"subject": "GaAlAs₂ with Te on 1.56% of the As sites (3.4×10²⁰ cm⁻³)", "series": ["Dopants on 1.56% of the As sites of GaAlAs₂ (3.4×10²⁰ cm⁻³)", "Te on As in GaAlAs₂"], "host": {"name": "GaAlAs₂", "space_group": "P-4m2", "conventional_vectors_ang": {"a": [0.0, -4.014, 0.0], "b": [4.014, 0.0, 0.0], "c": [0.0, 0.0, 5.669]}, "about": "Its lattice was relaxed beforehand in our DFT code, with r²SCAN. It's an ordered model of an alloy whose real crystals are usually disordered.", "conduction_edge_at": "R", "valence_edge_at": "Γ"}, "cell": {"about": "One neutral dopant in a periodic cell with the undoped lattice, so the dopants form an ordered array, all of them substitutional, with no pairs, clusters or compensating defects. It doesn't show whether so much can be dissolved, or how much of it would be active in a real sample. In particular, one neutral dopant can't form a negative DX centre by taking another's electron.", "formula": "Ga32Al32As63Te", "nearest_dopants_apart_ang": 16.0, "vectors_ang": [[8.028, 8.028, 11.338], [8.028, -8.028, -11.338], [-8.028, 8.028, -11.338]]}, "structure": {"method": "r²SCAN in VASP 6.6.1 (our patched build), on a k-mesh of 3×3×3, through Γ, with our own optimiser. PBEsol first relaxed 6 starts with no symmetry in a cell of 64 atoms: the dopant on its site, with its neighbours moved out or in, with a bond broken in either of two ways, and shaken. r²SCAN then relaxed the lowest few there, each with the symmetry that it nearly had, and the best once more with no symmetry and a bond stretched. The lowest, and up to three others that might be lower at this concentration, were then relaxed in this cell. A form with less symmetry is taken only if it's lower by about 0.03 eV. In r²SCAN, a dopant whose valence differs from the replaced atom's began with a moment, and unless one is given lost it, or was lower without it. A hybrid's own relaxation, which wasn't run, might trap a carrier that this leaves free.", "site": "As site, beside 2 Al and 2 Ga", "point_group": "mm2", "keeps_the_site's_symmetry": true, "dopant's_move_ang": 0.01, "bonds_ang": ["Al 2.667", "Al 2.667", "Ga 2.697", "Ga 2.697"], "the_replaced_atom's_bonds_ang": ["Al 2.454", "Al 2.454", "Ga 2.460", "Ga 2.460"], "atoms_near_the_dopant_ang": ["Te 0.000 0.000 0.000", "Al 2.173 0.000 1.546", "Al -2.173 0.000 1.546", "Ga 0.000 -2.208 -1.550", "Ga 0.000 2.208 -1.550", "As 4.046 0.000 -0.001", "As -4.046 0.000 -0.001", "As 2.014 -2.032 2.862", "As -2.014 2.032 2.863", "As 2.014 2.032 2.863", "As -2.014 -2.032 2.863", "As -2.041 2.017 -2.862", "As 2.041 -2.017 -2.862", "As 2.041 2.017 -2.862", "As -2.040 -2.017 -2.862", "As 0.000 4.056 0.029", "As 0.000 -4.056 0.029"]}, "lattice_strain": {"no_result": "It's left out, as this cell's k-mesh is too coarse. "}, "bands": {"method": "Each method is a self-consistent run in VASP 6.6.1 (our patched build) on the structure above, with a Gaussian smearing of 0.08 eV and no spin–orbit coupling. Our own script unfolds its orbitals by projecting them on the host's Bloch states. A doped cell's band edge is where most of the weight of the host's edge state has gone, so the dopant's own states may lie in the gap beyond it. Where the dopant splits degenerate states, an edge or valley is the mean of those that fold onto one k-point of the cell. Changes are from the same cell with no dopant, and an edge's own shift is against the mean potential at the cores of the host's atoms beyond the dopant's neighbours. A share on an atom is that of the weight within all the atoms' spheres. Carriers count as free where over half of their orbital (or 35%, if that gives a whole number of them) lies on the host's few states nearest the edge, or nearly all on its nearest dozen, and the edge itself holds some. Two filled orbitals that share one such state evenly count as one. The plane waves reach 430 eV, with the PAW files Al_GW, As_GW, Ga_d_GW and Te_GW. The undoped host's Fermi surface for that many carriers comes from fine k-meshes of its primitive cell, in the same method, at 0 K, and gives the rigid bands' values. The unfolded band's shift and slope at 4 pairs of k-points then give the values with the dopant, and those with the same carriers in a uniform background in its place. Those points lie away from the array's Bragg planes, on HSE06's surface for the nearest of 0.5, 1, 2 or 3 carriers in the cell. An ordered array also slows an orbital just by mixing in the host's states that it folds nearby, as a random alloy wouldn't. So the slope is divided by that which the same mixture of up to 14 of the nearest would have in the rigid bands. The Fermi level and the edges keep the array's repulsion between those states, except among nearly level ones, whose mean is taken. The optical mass is ne²/ε₀ωp², with ωp unscreened, so a measured plasma edge lies lower by about √ε∞. It has no enhancement by phonons. None of these functionals has the carriers' dynamical screening, which narrows a real doped crystal's gap, and only the hybrid has part of their exchange. The absorption edge is the lowest vertical transition that the carriers don't block, whether or not it's allowed, with no excitons or band tails. The band that holds no carriers is taken to shift as its edge does. The array folds host states near the conduction edge onto each other, and the dopant's self-consistent potential mixes them. The scattering potential is the root-mean-square matrix element between those that first become nearly level, about 0.00 eV from the edge and 1.11 Å⁻¹ apart, times the cell's volume. Where a second band is nearly level at the same wavevector, the mean includes the element with it too, which may be zero by symmetry. In the Born approximation the rate of scattering between them goes as its square. It isn't a mobility, and says nothing of scattering between other states. It's left out where the dopant mixes them strongly with further levels.", "known_error": "The masses missed our check against measured plasma energies: for 10 pairs of host and dopant, HSE06's median error was 32%, and the meta-GGAs' 19 to 34%. In HSE06, Mo in In₂O₃ got no mass, and counts as a miss. P in Ge was within 1%, Sn in In₂O₃ about 10% too light, C in GaAs 45% too heavy, and Nb in SrTiO₃ 65% too light. Two labs' masses for Al in ZnO themselves differ by a factor of 1.8. The rise of the absorption edge, or of the Fermi level over the valence edge, missed our check: for 10 donors in oxides and GaN, HSE06's was always above the measured one, by a median of 0.24 eV, or 82%, and the meta-GGAs' by 0.23 to 0.29 eV. It had the right order in 39 of the 41 pairs of one lab's samples that differ by over 0.05 eV. The gap's narrowing by carriers missed our check: for Si in β-Ga₂O₃ and Zn in GaAs, HSE06 gave only about 12% of that inferred from measurements, and the meta-GGAs about 5%. In our tests on F in ZnO and Al in Si, a cutoff of 620 eV with finer grids moved the meta-GGAs' change of gap, Fermi level and mass by at most 1%. For Al in 54 atoms of Si, a finer k-mesh moved HSE06's by 3%, 1% and under 1%. The array's shape matters. For 147 dopants in two shapes of cell, scaled to one concentration, r²SCAN's change of gap differed by a median of 0.012 eV (28% of it), and for one in ten by over 0.04 eV, or more than its own size. Between two shapes of cell, for 120 donors and acceptors in r²SCAN, the dopant's effect on the Fermi level differed by a median of 0.006 eV (2% of its depth), and for one in ten by over 0.04 eV (9%). Its effect on the mass differed by under 4% of the mass for nine in ten. ", "r²SCAN, a meta-GGA": {"k_mesh": "3×3×3, through Γ", "spin": "It was run without spin.", "outcome": "Each dopant gives 1 free electron to the host's conduction band, or 3.4×10²⁰ cm⁻³.", "undoped_gap_eV": 1.448, "gap_change_eV": 0.0, "conduction_edge": {"shift_eV": -0.026, "weight_kept_percent": 99, "on_the_dopant_percent": 0.9}, "valence_edge": {"shift_eV": -0.026, "weight_kept_percent": 99, "on_the_dopant_percent": 1.1}, "next_valleys": [{"band": "conduction", "at": "Γ", "from_the_edge_when_undoped_eV": 0.074, "change_eV": 0.003}, {"band": "conduction", "at": "0.94 of the way from Γ to M", "from_the_edge_when_undoped_eV": 0.304, "change_eV": -0.011}], "free_electrons": {"with_the_dopant": {"fermi_level_above_the_conduction_edge_eV": 0.349, "fermi_level_above_the_valence_edge_eV": 1.798, "absorption_edge's_rise_eV": 0.289, "optical_mass_in_electron_masses": 0.276, "unscreened_plasma_energy_eV": 1.31}, "undoped_in_a_uniform_background": {"gap_change_eV": -0.002, "fermi_level_above_the_conduction_edge_eV": 0.355, "absorption_edge's_rise_eV": 0.293, "optical_mass_in_electron_masses": 0.275, "unscreened_plasma_energy_eV": 1.31}, "undoped_with_rigid_bands": {"fermi_level_above_the_conduction_edge_eV": 0.357, "absorption_edge's_rise_eV": 0.296, "optical_mass_in_electron_masses": 0.275, "optical_mass_by_axis": {"across c": 0.252, "along c": 0.337}, "unscreened_plasma_energy_eV": 1.31, "states_at_the_fermi_level_per_eV_cm3": 3.3e+21}, "rigid_bands'_change_with_spin_orbit_coupling": {"fermi_level's_depth_eV": -0.001, "optical_mass_percent": 0}}, "band_at_the_fermi_surface": {"slope_over_the_undoped_band's": 1.0, "at_each_pair_of_k_points": [1.0, 1.0, 1.0, 1.0], "with_only_the_seven_nearest_put_down_to_the_array": 1.0, "with_the_array's_own_slowing": 0.99, "weight_kept_percent": 99, "on_the_dopant_percent": 1.5, "mostly_in_its_shell": "d", "on_the_replaced_atom_when_undoped_percent": 0.6}, "scattering_potential_for_electrons_eV_ang3": 13.0}, "TASK, a meta-GGA made for band gaps": {"k_mesh": "3×3×3, through Γ", "spin": "It was run without spin.", "outcome": "Each dopant gives 1 free electron to the host's conduction band, or 3.4×10²⁰ cm⁻³.", "undoped_gap_eV": 1.992, "gap_change_eV": -0.006, "conduction_edge": {"shift_eV": -0.03, "weight_kept_percent": 99, "on_the_dopant_percent": 1.0}, "valence_edge": {"shift_eV": -0.023, "weight_kept_percent": 99, "on_the_dopant_percent": 1.0}, "next_valleys": [{"band": "conduction", "at": "Γ", "from_the_edge_when_undoped_eV": 0.161, "change_eV": -0.001}, {"band": "conduction", "at": "0.94 of the way from Γ to M", "from_the_edge_when_undoped_eV": 0.354, "change_eV": -0.016}], "free_electrons": {"with_the_dopant": {"fermi_level_above_the_conduction_edge_eV": 0.359, "fermi_level_above_the_valence_edge_eV": 2.345, "optical_mass_in_electron_masses": 0.281, "unscreened_plasma_energy_eV": 1.3}, "undoped_in_a_uniform_background": {"gap_change_eV": -0.008, "fermi_level_above_the_conduction_edge_eV": 0.367, "optical_mass_in_electron_masses": 0.28, "unscreened_plasma_energy_eV": 1.3}, "undoped_with_rigid_bands": {"fermi_level_above_the_conduction_edge_eV": 0.369, "optical_mass_in_electron_masses": 0.28, "optical_mass_by_axis": {"across c": 0.263, "along c": 0.319}, "unscreened_plasma_energy_eV": 1.3, "states_at_the_fermi_level_per_eV_cm3": 2.9e+21}}, "band_at_the_fermi_surface": {"slope_over_the_undoped_band's": 1.0, "at_each_pair_of_k_points": [0.97, 1.0, 1.0, 1.0], "with_only_the_seven_nearest_put_down_to_the_array": 1.0, "with_the_array's_own_slowing": 1.0, "weight_kept_percent": 98, "on_the_dopant_percent": 1.7, "mostly_in_its_shell": "p", "on_the_replaced_atom_when_undoped_percent": 0.6}, "scattering_potential_for_electrons_eV_ang3": 10.0}, "LAK, a meta-GGA made for gaps and bonding": {"k_mesh": "3×3×3, through Γ", "spin": "It was run without spin.", "outcome": "Each dopant gives 1 free electron to the host's conduction band, or 3.4×10²⁰ cm⁻³.", "undoped_gap_eV": 1.812, "gap_change_eV": -0.004, "conduction_edge": {"shift_eV": -0.029, "weight_kept_percent": 99, "on_the_dopant_percent": 1.1}, "valence_edge": {"shift_eV": -0.025, "weight_kept_percent": 99, "on_the_dopant_percent": 1.1}, "next_valleys": [{"band": "conduction", "at": "Γ", "from_the_edge_when_undoped_eV": 0.144, "change_eV": -0.001}, {"band": "conduction", "at": "0.94 of the way from Γ to M", "from_the_edge_when_undoped_eV": 0.248, "change_eV": -0.009}], "free_electrons": {"with_the_dopant": {"fermi_level_above_the_conduction_edge_eV": 0.307, "fermi_level_above_the_valence_edge_eV": 2.115, "absorption_edge's_rise_eV": 0.169, "optical_mass_in_electron_masses": 0.31, "unscreened_plasma_energy_eV": 1.23}, "undoped_in_a_uniform_background": {"gap_change_eV": -0.002, "fermi_level_above_the_conduction_edge_eV": 0.313, "absorption_edge's_rise_eV": 0.177, "optical_mass_in_electron_masses": 0.309, "unscreened_plasma_energy_eV": 1.24}, "undoped_with_rigid_bands": {"fermi_level_above_the_conduction_edge_eV": 0.314, "absorption_edge's_rise_eV": 0.18, "optical_mass_in_electron_masses": 0.309, "optical_mass_by_axis": {"across c": 0.288, "along c": 0.361}, "unscreened_plasma_energy_eV": 1.24, "states_at_the_fermi_level_per_eV_cm3": 3.6e+21}}, "band_at_the_fermi_surface": {"slope_over_the_undoped_band's": 1.0, "at_each_pair_of_k_points": [0.99, 1.0, 0.99, 1.0], "with_only_the_seven_nearest_put_down_to_the_array": 1.0, "with_the_array's_own_slowing": 0.99, "weight_kept_percent": 98, "on_the_dopant_percent": 1.8, "mostly_in_its_shell": "d", "on_the_replaced_atom_when_undoped_percent": 0.6}, "scattering_potential_for_electrons_eV_ang3": 9.0}, "no_result": {"HSE06": "It wasn't run in this cell."}, "agreement": "The methods agree on the number of free carriers. At the undoped lattice the gap changes by no more than 0.01 eV in r²SCAN, TASK and LAK. Against the rigid bands', the optical mass changes by no more than 8% in r²SCAN, TASK and LAK."}, "run_times": ["PBEsol relaxation of a doped cell in VASP, 6 runs (64 atoms): 169 to 355 s each on 8 vCPUs (AMD EPYC, Intel Xeon).", "r²SCAN relaxation of a doped cell in VASP, 3 runs (64 to 128 atoms): 1,471 to 9,088 s each on 32 vCPUs (AMD EPYC, Intel Xeon).", "r²SCAN bands of the doped cell in VASP (128 atoms): 5,485 s on 32 vCPUs (AMD EPYC).", "r²SCAN bands of the undoped cell in VASP (128 atoms): 4,716 s on 32 vCPUs (AMD EPYC).", "r²SCAN bands of the undoped cell with carriers in a uniform background in VASP (128 atoms): 3,211 s on 32 vCPUs (AMD EPYC).", "TASK bands of the doped cell in VASP (128 atoms): 4,002 s on 32 vCPUs (AMD EPYC).", "TASK bands of the undoped cell in VASP (128 atoms): 3,365 s on 32 vCPUs (AMD EPYC).", "TASK bands of the undoped cell with carriers in a uniform background in VASP (128 atoms): 2,274 s on 32 vCPUs (AMD EPYC).", "LAK bands of the doped cell in VASP (128 atoms): 4,213 s on 32 vCPUs (AMD EPYC).", "LAK bands of the undoped cell in VASP (128 atoms): 4,666 s on 32 vCPUs (AMD EPYC).", "LAK bands of the undoped cell with carriers in a uniform background in VASP (128 atoms): 3,963 s on 32 vCPUs (AMD EPYC).", "r²SCAN stress of the doped cell in VASP (128 atoms): 5,261 s on 32 vCPUs (AMD EPYC).", "r²SCAN stress of the undoped cell in VASP (128 atoms): 5,130 s on 32 vCPUs (AMD EPYC)."]}